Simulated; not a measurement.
{"material": "GaAs/ZnS₀.₆₂₅Se₀.₂₅Te₀.₁₂₅ on GaAs(110)", "family": "junctions between semiconductors of different families", "design": {"substrate": "GaAs", "face": "110", "first": "GaAs", "second": "ZnS0.625Se0.25Te0.125"}, "junction": "GaAs/ZnS₀.₆₂₅Se₀.₂₅Te₀.₁₂₅ on GaAs(110)", "substrate": "GaAs", "face": "110", "method": "VASP. Each layer is strained to the substrate's lattice and relaxed in r²SCAN+rVV10. Its band edges are HSE06's, plus the shift that spin–orbit coupling gives the valence edge in r²SCAN. A superlattice of the two, relaxed in r²SCAN, lines them up. An alloy's conduction edge is the centre of its lowest unfolded valley. Its valence edge comes from the centre of its cell's three top levels, split again by the standard three-band formula, with its parents' calculated splitting under this strain and the cell's own strength of spin–orbit coupling.", "check_against_measurements": {"summary": "Against 14 measured junctions between families, the barrier for holes missed by 0.38 eV on average and by up to 0.75. Ten have germanium or its tin alloy as one side, six of them from one laboratory, and all ten steps came out too large in size. Only two join a III–V to a II–VI, and both came out about 0.2 eV too small. The other two, with silicon and copper chloride, came out 0.6 eV too small, and silicon-rich layers were left out of these rules after that was seen. Ten were measured on (001), where the offset depends on the interface's make-up, and all were calculated on (110). Barriers for electrons missed by 0.34 on average, their changes were no better than predicting none, and the gaps weren't scored.", "properties": {"barrier for holes": {"bar": "missed, with values 0.38 eV off on average against a bar of 0.34, though its error in a change is 0.17 where predicting no change has 0.49", "least_change_taken_as_resolved": "0.65 eV"}}, "failed": {"barrier for electrons": "an error in a change of 0.34 eV, against a bar of 0.17 and 0.33 for predicting no change"}}, "limits": "The atoms are at rest and the interfaces abrupt. Each layer is taken as coherent and uniform, whether or not it could be grown so. This method's gaps are mostly too small, by up to about 0.3 eV in cubic III–V compounds, 0.5 in cubic II–VI ones and 0.9 in ZnO, so it can close a narrow gap that is really open. Real interfaces between families mix and dope each other, which is left out. Against the centre of the top levels in cells of 256 atoms, in r²SCAN without spin–orbit coupling, an alloy's valence edge was mostly within 0.04 eV, but up to 0.12 too low in alloys of very unlike anions, whose highest, partly localised level lay up to 0.18 above it. The small cell also mixes the valleys, so the conduction edge can lie 0.3 eV above the cell's lowest level, and is then uncertain by about 0.1.", "definition": "A barrier is the step in energy that a carrier meets in passing from the first layer into the second, as the mean of the superlattice's two interfaces. For electrons it is the second layer's conduction edge less the first's, and for holes the first layer's valence edge less the second's.", "barriers_eV": {"HSE06": {"electrons": 0.039, "holes": 0.821}, "HSE06 with spin–orbit coupling": {"electrons": 0.039, "holes": 0.849}}, "alignment_as_calculated": "of type I, with both carriers in the first layer, though its smaller barrier is near enough to zero for the method's error to change the type", "first_layer": {"material": "GaAs", "cell": "four atoms", "unstrained_a_by_Vegards_law_A": 5.651, "mean_strain_in_plane_percent": 0.0, "strain_along_growth_axis_percent": -0.0, "mean_tensile_stress_in_plane_GPa": -0.0, "mean_bond_lengths_A": {"Ga–As": 2.447}, "band_gap_eV": {"HSE06": 1.412, "HSE06 with spin–orbit coupling": 1.304}, "HSE06_valleys_above_conduction_edge_eV": {"Γ": [-0.0], "L": [0.35, 0.35, 0.35, 0.35], "Δ": [0.62, 0.62, 0.62], "X": [0.65, 0.65, 0.65]}, "r2SCAN_splitting_of_top_two_valence_bands_eV": 0.0, "structure_before_relaxing": {"cell_A": [[3.996, 0.0, 0.0], [0.0, 5.651, 0.0], [0.0, 0.0, 3.996]], "symbols": ["Ga", "As", "Ga", "As"], "positions_A": [[0.0, 0.0, 0.999], [0.0, 1.413, 2.997], [1.998, 2.826, 2.997], [1.998, 4.238, 0.999]]}, "structure_after_relaxing": {"cell_A": [[3.996, 0.0, 0.0], [0.0, 5.651, 0.0], [0.0, 0.0, 3.996]], "symbols": ["Ga", "As", "Ga", "As"], "positions_A": [[0.0, 0.0, 0.999], [0.0, 1.413, 2.997], [1.998, 2.826, 2.997], [1.998, 4.238, 0.999]]}}, "second_layer": {"material": "ZnS0.625Se0.25Te0.125", "cell": "one special quasirandom structure of 32 atoms", "unstrained_a_by_Vegards_law_A": 5.53, "mean_strain_in_plane_percent": 2.19, "strain_along_growth_axis_percent": -1.49, "mean_tensile_stress_in_plane_GPa": 2.9, "mean_bond_lengths_A": {"Zn–S": 2.37, "Zn–Se": 2.466, "Zn–Te": 2.585}, "band_gap_eV": {"HSE06": 2.272, "HSE06 with spin–orbit coupling": 2.192}, "HSE06_valleys_above_conduction_edge_eV": {"Γ": [0.0], "L": [1.1, 1.09, 1.37, 1.35], "X": [1.3, 1.3, 1.27], "Δ": [1.44, 1.44, 1.4]}, "splitting_of_top_two_valence_bands_from_its_parents_under_this_strain_eV": 0.164, "small_cells_own_highest_level_above_the_valence_edge_eV": 0.111, "structure_before_relaxing": {"cell_A": [[7.992, 0.0, 0.0], [0.0, 11.302, 0.0], [0.0, 0.0, 7.72]], "symbols": ["Zn", "S", "Zn", "S", "Zn", "S", "Zn", "S", "Zn", "S", "Zn", "S", "Zn", "S", "Zn", "Te", "Zn", "S", "Zn", "S", "Zn", "S", "Zn", "Se", "Zn", "Te", "Zn", "Se", "Zn", "Se", "Zn", "Se"], "positions_A": [[0.0, 0.0, 0.965], [0.0, 1.413, 2.895], [1.998, 2.826, 2.895], [1.998, 4.238, 0.965], [0.0, 0.0, 4.825], [0.0, 1.413, 6.755], [1.998, 2.826, 6.755], [1.998, 4.238, 4.825], [0.0, 5.651, 0.965], [0.0, 7.064, 2.895], [1.998, 8.476, 2.895], [1.998, 9.889, 0.965], [0.0, 5.651, 4.825], [0.0, 7.064, 6.755], [1.998, 8.476, 6.755], [1.998, 9.889, 4.825], [3.996, 0.0, 0.965], [3.996, 1.413, 2.895], [5.994, 2.826, 2.895], [5.994, 4.238, 0.965], [3.996, 0.0, 4.825], [3.996, 1.413, 6.755], [5.994, 2.826, 6.755], [5.994, 4.238, 4.825], [3.996, 5.651, 0.965], [3.996, 7.064, 2.895], [5.994, 8.476, 2.895], [5.994, 9.889, 0.965], [3.996, 5.651, 4.825], [3.996, 7.064, 6.755], [5.994, 8.476, 6.755], [5.994, 9.889, 4.825]]}, "structure_after_relaxing": {"cell_A": [[7.992, 0.0, 0.0], [0.0, 11.302, 0.0], [0.0, 0.0, 7.704]], "symbols": ["Zn", "S", "Zn", "S", "Zn", "S", "Zn", "S", "Zn", "S", "Zn", "S", "Zn", "S", "Zn", "Te", "Zn", "S", "Zn", "S", "Zn", "S", "Zn", "Se", "Zn", "Te", "Zn", "Se", "Zn", "Se", "Zn", "Se"], "positions_A": [[0.063, 0.073, 0.954], [0.005, 1.492, 2.851], [1.983, 2.826, 2.88], [1.965, 4.194, 0.951], [-0.077, 0.226, 4.829], [0.006, 1.496, 6.785], [1.976, 2.809, 6.752], [1.949, 4.18, 4.83], [-0.007, 5.58, 0.959], [0.004, 7.01, 2.857], [1.842, 8.473, 2.726], [1.964, 9.97, 0.937], [0.066, 5.658, 4.821], [0.004, 7.011, 6.775], [1.932, 8.391, 6.886], [1.973, 9.964, 4.827], [3.928, 0.044, 0.961], [3.99, 1.498, 2.848], [6.006, 2.777, 2.813], [6.039, 4.19, 0.95], [4.078, 0.183, 4.808], [3.991, 1.493, 6.776], [6.014, 2.76, 6.815], [6.028, 4.196, 4.827], [4.016, 5.384, 0.89], [3.994, 7.03, 2.862], [6.15, 8.488, 2.887], [6.021, 9.971, 0.947], [3.912, 5.465, 4.899], [3.994, 7.015, 6.777], [6.063, 8.41, 6.751], [6.026, 9.972, 4.835]]}}, "superlattice_before_relaxing": {"cell_A": [[7.992, 0.0, 0.0], [0.0, 11.302, 0.0], [0.0, 0.0, 31.392]], "symbols": ["Ga", "As", "Ga", "As", "Ga", "As", "Ga", "As", "Ga", "As", "Ga", "As", "Ga", "As", "Ga", "As", "Ga", "As", "Ga", "As", "Ga", "As", "Ga", "As", "Ga", "As", "Ga", "As", "Ga", "As", "Ga", "As", "Ga", "As", "Ga", "As", "Ga", "As", "Ga", "As", "Ga", "As", "Ga", "As", "Ga", "As", "Ga", "As", "Ga", "As", "Ga", "As", "Ga", "As", "Ga", "As", "Ga", "As", "Ga", "As", "Ga", "As", "Ga", "As", "Zn", "S", "Zn", "S", "Zn", "S", "Zn", "S", "Zn", "S", "Zn", "S", "Zn", "S", "Zn", "Te", "Zn", "S", "Zn", "S", "Zn", "S", "Zn", "Se", "Zn", "Te", "Zn", "Se", "Zn", "Se", "Zn", "Se", "Zn", "S", "Zn", "S", "Zn", "S", "Zn", "S", "Zn", "S", "Zn", "S", "Zn", "S", "Zn", "Te", "Zn", "S", "Zn", "S", "Zn", "S", "Zn", "Se", "Zn", "Te", "Zn", "Se", "Zn", "Se", "Zn", "Se"], "positions_A": [[0.0, 0.0, 0.999], [0.0, 1.413, 2.997], [1.998, 2.826, 2.997], [1.998, 4.238, 0.999], [0.0, 0.0, 4.995], [0.0, 1.413, 6.993], [1.998, 2.826, 6.993], [1.998, 4.238, 4.995], [0.0, 0.0, 8.991], [0.0, 1.413, 10.989], [1.998, 2.826, 10.989], [1.998, 4.238, 8.991], [0.0, 0.0, 12.987], [0.0, 1.413, 14.984], [1.998, 2.826, 14.984], [1.998, 4.238, 12.987], [0.0, 5.651, 0.999], [0.0, 7.064, 2.997], [1.998, 8.476, 2.997], [1.998, 9.889, 0.999], [0.0, 5.651, 4.995], [0.0, 7.064, 6.993], [1.998, 8.476, 6.993], [1.998, 9.889, 4.995], [0.0, 5.651, 8.991], [0.0, 7.064, 10.989], [1.998, 8.476, 10.989], [1.998, 9.889, 8.991], [0.0, 5.651, 12.987], [0.0, 7.064, 14.984], [1.998, 8.476, 14.984], [1.998, 9.889, 12.987], [3.996, 0.0, 0.999], [3.996, 1.413, 2.997], [5.994, 2.826, 2.997], [5.994, 4.238, 0.999], [3.996, 0.0, 4.995], [3.996, 1.413, 6.993], [5.994, 2.826, 6.993], [5.994, 4.238, 4.995], [3.996, 0.0, 8.991], [3.996, 1.413, 10.989], [5.994, 2.826, 10.989], [5.994, 4.238, 8.991], [3.996, 0.0, 12.987], [3.996, 1.413, 14.984], [5.994, 2.826, 14.984], [5.994, 4.238, 12.987], [3.996, 5.651, 0.999], [3.996, 7.064, 2.997], [5.994, 8.476, 2.997], [5.994, 9.889, 0.999], [3.996, 5.651, 4.995], [3.996, 7.064, 6.993], [5.994, 8.476, 6.993], [5.994, 9.889, 4.995], [3.996, 5.651, 8.991], [3.996, 7.064, 10.989], [5.994, 8.476, 10.989], [5.994, 9.889, 8.991], [3.996, 5.651, 12.987], [3.996, 7.064, 14.984], [5.994, 8.476, 14.984], [5.994, 9.889, 12.987], [0.063, 0.073, 16.937], [0.005, 1.492, 18.835], [1.983, 2.826, 18.864], [1.965, 4.194, 16.935], [7.914, 0.226, 20.813], [0.006, 1.496, 22.769], [1.976, 2.809, 22.735], [1.949, 4.18, 20.813], [7.985, 5.58, 16.943], [0.004, 7.01, 18.84], [1.842, 8.473, 18.71], [1.964, 9.97, 16.921], [0.066, 5.658, 20.805], [0.004, 7.011, 22.759], [1.932, 8.391, 22.87], [1.973, 9.964, 20.811], [3.928, 0.044, 16.945], [3.99, 1.498, 18.831], [6.006, 2.777, 18.797], [6.039, 4.19, 16.933], [4.078, 0.183, 20.791], [3.991, 1.493, 22.759], [6.014, 2.76, 22.799], [6.028, 4.196, 20.81], [4.016, 5.384, 16.873], [3.994, 7.03, 18.846], [6.15, 8.488, 18.87], [6.021, 9.971, 16.93], [3.912, 5.465, 20.883], [3.994, 7.015, 22.761], [6.063, 8.41, 22.734], [6.026, 9.972, 20.818], [0.063, 0.073, 24.641], [0.005, 1.492, 26.539], [1.983, 2.826, 26.568], [1.965, 4.194, 24.639], [7.914, 0.226, 28.517], [0.006, 1.496, 30.473], [1.976, 2.809, 30.44], [1.949, 4.18, 28.517], [7.985, 5.58, 24.647], [0.004, 7.01, 26.544], [1.842, 8.473, 26.414], [1.964, 9.97, 24.625], [0.066, 5.658, 28.509], [0.004, 7.011, 30.463], [1.932, 8.391, 30.574], [1.973, 9.964, 28.515], [3.928, 0.044, 24.649], [3.99, 1.498, 26.535], [6.006, 2.777, 26.501], [6.039, 4.19, 24.637], [4.078, 0.183, 28.495], [3.991, 1.493, 30.464], [6.014, 2.76, 30.503], [6.028, 4.196, 28.514], [4.016, 5.384, 24.577], [3.994, 7.03, 26.55], [6.15, 8.488, 26.574], [6.021, 9.971, 24.634], [3.912, 5.465, 28.587], [3.994, 7.015, 30.465], [6.063, 8.41, 30.438], [6.026, 9.972, 28.523]]}, "superlattice_after_relaxing": {"cell_A": [[7.992, 0.0, 0.0], [0.0, 11.302, 0.0], [0.0, 0.0, 31.392]], "symbols": ["Ga", "As", "Ga", "As", "Ga", "As", "Ga", "As", "Ga", "As", "Ga", "As", "Ga", "As", "Ga", "As", "Ga", "As", "Ga", "As", "Ga", "As", "Ga", "As", "Ga", "As", "Ga", "As", "Ga", "As", "Ga", "As", "Ga", "As", "Ga", "As", "Ga", "As", "Ga", "As", "Ga", "As", "Ga", "As", "Ga", "As", "Ga", "As", "Ga", "As", "Ga", "As", "Ga", "As", "Ga", "As", "Ga", "As", "Ga", "As", "Ga", "As", "Ga", "As", "Zn", "S", "Zn", "S", "Zn", "S", "Zn", "S", "Zn", "S", "Zn", "S", "Zn", "S", "Zn", "Te", "Zn", "S", "Zn", "S", "Zn", "S", "Zn", "Se", "Zn", "Te", "Zn", "Se", "Zn", "Se", "Zn", "Se", "Zn", "S", "Zn", "S", "Zn", "S", "Zn", "S", "Zn", "S", "Zn", "S", "Zn", "S", "Zn", "Te", "Zn", "S", "Zn", "S", "Zn", "S", "Zn", "Se", "Zn", "Te", "Zn", "Se", "Zn", "Se", "Zn", "Se"], "positions_A": [[-0.001, 0.033, 1.038], [-0.001, 1.495, 2.998], [1.993, 2.912, 2.999], [1.993, 4.264, 0.975], [-0.001, 0.081, 4.998], [-0.001, 1.502, 6.99], [1.996, 2.913, 6.998], [1.998, 4.323, 4.998], [-0.0, 0.09, 8.986], [-0.001, 1.49, 10.989], [1.996, 2.904, 11.006], [1.997, 4.317, 9.003], [0.001, 0.081, 12.988], [0.013, 1.456, 14.994], [1.992, 2.854, 14.937], [2.002, 4.336, 12.995], [-0.003, 5.66, 1.034], [0.0, 7.163, 2.97], [1.997, 8.587, 3.033], [1.99, 9.934, 1.008], [-0.001, 5.739, 4.976], [-0.0, 7.144, 6.987], [1.997, 8.558, 7.02], [1.998, 9.976, 5.033], [-0.0, 5.732, 8.99], [-0.002, 7.148, 10.988], [1.997, 8.561, 10.998], [1.996, 9.979, 9.007], [0.001, 5.746, 12.994], [0.008, 7.082, 15.038], [1.998, 8.494, 14.941], [2.001, 9.97, 12.999], [3.994, 0.028, 0.991], [3.995, 1.494, 2.965], [5.997, 2.911, 3.029], [5.996, 4.266, 1.02], [3.995, 0.087, 4.98], [3.996, 1.501, 6.984], [5.994, 2.912, 7.011], [5.992, 4.324, 5.019], [3.995, 0.088, 8.987], [3.997, 1.492, 10.995], [5.995, 2.907, 11.01], [5.994, 4.318, 9.01], [3.996, 0.093, 13.005], [3.986, 1.455, 15.033], [6.002, 2.826, 14.932], [5.99, 4.33, 13.003], [3.996, 5.633, 1.136], [3.993, 7.165, 3.025], [5.993, 8.585, 2.997], [6.0, 9.936, 0.962], [3.995, 5.74, 5.008], [3.995, 7.148, 7.0], [5.994, 8.559, 7.0], [5.993, 9.974, 5.006], [3.996, 5.727, 8.982], [3.998, 7.155, 10.955], [5.994, 8.568, 10.989], [5.995, 9.98, 8.992], [3.995, 5.76, 12.944], [3.989, 7.073, 14.978], [5.995, 8.462, 14.928], [5.992, 9.967, 13.0], [0.071, 0.021, 16.933], [0.004, 1.425, 18.847], [1.989, 2.748, 18.86], [1.977, 4.148, 16.931], [7.918, 0.149, 20.812], [0.007, 1.415, 22.769], [1.978, 2.728, 22.727], [1.953, 4.103, 20.808], [7.987, 5.557, 16.928], [0.006, 6.921, 18.876], [1.845, 8.368, 18.672], [1.974, 9.879, 16.885], [0.072, 5.576, 20.82], [0.007, 6.936, 22.764], [1.935, 8.317, 22.842], [1.975, 9.88, 20.769], [3.922, -0.005, 16.975], [3.992, 1.427, 18.872], [6.0, 2.706, 18.773], [6.022, 4.142, 16.893], [4.078, 0.105, 20.811], [3.993, 1.415, 22.769], [6.015, 2.686, 22.781], [6.031, 4.12, 20.791], [4.009, 5.41, 16.745], [3.996, 6.934, 18.824], [6.15, 8.382, 18.88], [6.016, 9.897, 16.958], [3.916, 5.389, 20.876], [3.997, 6.938, 22.76], [6.066, 8.334, 22.724], [6.028, 9.894, 20.808], [0.065, -0.008, 24.642], [0.006, 1.418, 26.536], [1.985, 2.75, 26.552], [1.966, 4.119, 24.626], [7.913, 0.152, 28.514], [-0.011, 1.423, 30.489], [1.98, 2.767, 30.459], [1.947, 4.093, 28.495], [7.984, 5.501, 24.646], [0.005, 6.932, 26.539], [1.845, 8.396, 26.4], [1.968, 9.887, 24.606], [0.063, 5.561, 28.488], [-0.009, 6.962, 30.419], [1.918, 8.345, 30.586], [1.967, 9.889, 28.497], [3.929, -0.037, 24.652], [3.99, 1.421, 26.529], [6.005, 2.702, 26.487], [6.037, 4.116, 24.623], [4.078, 0.094, 28.475], [4.0, 1.417, 30.436], [6.0, 2.743, 30.544], [6.03, 4.105, 28.498], [4.015, 5.32, 24.591], [3.993, 6.945, 26.589], [6.149, 8.408, 26.567], [6.022, 9.889, 24.628], [3.915, 5.364, 28.631], [4.002, 6.985, 30.483], [6.072, 8.417, 30.478], [6.03, 9.902, 28.501]]}, "run_times": ["r²SCAN+rVV10 relaxation of a strained layer in VASP, 2 runs (4 to 32 atoms): 31 to 1,880 s each on 16 vCPUs (AMD EPYC, Intel Xeon).", "r²SCAN and HSE06 levels of a strained layer in VASP, 2 runs (4 to 32 atoms): 118 to 1,791 s each on 16 vCPUs (AMD EPYC).", "r²SCAN levels of a strained layer, without and with spin–orbit coupling, in VASP, 2 runs (4 to 32 atoms): 30 to 641 s each on 16 vCPUs (AMD EPYC).", "r²SCAN relaxation of the superlattice in VASP (128 atoms): 4,051 s on 60 vCPUs (AMD EPYC)."]}